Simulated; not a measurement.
{"formula": "KSnCl3", "space_group": "R3c", "property": "effective masses", "method": {"name": "r²SCAN+rVV10 without spin–orbit coupling or phonons, as the bare bands' conductivity masses, averaged over each edge's carriers at 300 K", "program": "The DFT code and BoltzTraP2 26.3.1", "known_error": "In our tests against HSE06 with spin–orbit coupling, r²SCAN's mean masses were 8% off for the electrons of 12 semiconductors and 13% off for the holes of nine, which were mostly too light."}, "notes": ["A carrier's mass is the harmonic mean over directions.", "The distance to the next band is the least at one k-point, among the states within 0.1 eV of the edge.", "Spin–orbit coupling on its heavy atoms can change the masses markedly.", "The remaining notes are on the crystal's structure and ground state.", "The gap of a halide in r²SCAN+rVV10 is typically 25 to 35% too narrow, by our tests.", "With spin–orbit coupling a gap in r²SCAN+rVV10 is usually too narrow, so it needn't be nearer the real one than the gap without."], "caution": "The crystal's structure or ground state is in some doubt; see the notes after the results.", "values": {"electron_mass_mₑ": 1.8, "electron_masses_by_direction_mₑ": {"in the ab plane": 1.6, "along c": 2.2}, "electron_density_of_states_mass_mₑ": 8.6, "effective_density_of_conduction_states_at_300_K_per_cm3": 6.3e+20, "conduction_bottom_at": "Γ", "distance_to_the_next_conduction_band_eV": 0.0, "hole_mass_mₑ": 1.8, "hole_masses_by_direction_mₑ": {"in the ab plane": 1.4, "along c": 4.3}, "hole_density_of_states_mass_mₑ": 2.0, "effective_density_of_valence_states_at_300_K_per_cm3": 6.9e+19, "valence_top_at": "Γ", "distance_to_the_next_valence_band_eV": 0.61}, "structure": {"cell": {"a": 8.018, "c": 16.477}, "sites": [["K", "6a", 0, 0, 0], ["Sn", "6a", 0, 0, 0.244], ["Cl", "18b", 0.0834, 0.4, 0.3168]], "relaxed_in": "r²SCAN+rVV10", "starting_structure": "a calculated one, made by putting other elements into a structure from the Materials Project or the Crystallography Open Database and relaxing it with the learned potential PET-OMat"}, "ground_state": {"method": "r²SCAN+rVV10", "program": "dft", "energy_above_hull_meV_per_atom": 26, "magnetic_order": "none"}, "notes_on_the_results": {"notes": ["Two bands meet at the conduction bottom, to within 5 meV.", "The remaining notes are on the crystal's structure and ground state.", "The crystal's relaxation moved far from the starting structure.", "Another structure of this formula, one built by analogy in space group Pnma, lies 24 meV per atom below the crystal."]}, "run_times": {"this_property": ["r²SCAN+rVV10 single point with band energies, 2 runs (10 atoms, 50 k-points): 11 s (bands at 1 k-point) and 19 s (bands at 26 k-points) on 4 vCPUs (Intel Xeon).", "r²SCAN+rVV10 single point with band energies, 5 runs (10 atoms, 50 k-points): from 15 s (bands at 320 k-points) to 35 s (bands at 267 k-points) on 16 vCPUs, summing to 2.0 min.", "BoltzTraP2, band interpolation and Boltzmann transport (10 atoms, 5 bands, 586 irreducible k-points): 21 s on 4 vCPUs (AMD EPYC).", "Together these used 35 vCPU-minutes."]}}